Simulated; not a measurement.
{"formula": "Sr2Pt4SnSb3", "space_group": "P-4m2", "property": "plasma frequency and Fermi velocity", "method": {"name": "r²SCAN", "program": "The DFT code and BoltzTraP2 26.3.1", "known_error": "In our tests on 28 metals, its plasma frequencies missed the measured ones by 13% in the median and were mostly too high, most of all in the magnets Fe and FeSn, at 1.7 and 2.6 times the measured."}, "notes": ["BoltzTraP2 interpolated the bands from 228 irreducible k-points. The sums over the Fermi surface are at 300 K, without spin–orbit coupling. The plasma frequency is Drude's, unscreened. All electrons are taken to have one mean free path λ, which isn't calculated. Correlations that make electrons heavier are left out."], "values": {"plasma_frequency_eV": 4.48, "rms_fermi_velocity_1e5_m_per_s": 6.18, "resistivity_times_mean_free_path_1e-16_ohm_m2": 16.1, "lowest_plasma_frequency_eV": 3.17, "highest_plasma_frequency_eV": 5.01, "resistivity_times_mean_free_path_along_best_axis_1e-16_ohm_m2": 13.3, "resistivity_times_mean_free_path_along_worst_axis_1e-16_ohm_m2": 28.6}, "structure": {"cell": {"a": 4.673, "c": 10.641}, "sites": [["Sr", "2g", 0, 0.5, 0.2413], ["Pt", "1a", 0, 0, 0], ["Pt", "1b", 0.5, 0.5, 0], ["Pt", "2g", 0, 0.5, 0.6261], ["Sn", "1c", 0.5, 0.5, 0.5], ["Sb", "1d", 0, 0, 0.5], ["Sb", "2g", 0, 0.5, 0.8741]], "relaxed_in": "r²SCAN", "starting_structure": "a calculated one from the Alexandria database"}, "ground_state": {"method": "r²SCAN", "program": "dft", "energy_above_hull_meV_per_atom": 17, "magnetic_order": "none"}, "notes_on_the_results": {"notes": ["The plasma frequency is 5.01 eV in the ab plane and 3.17 along c, with a root mean square of 4.48. On their own k-mesh, these sums have 0.47 states per eV and atom at the Fermi level.", "The resistivity times λ is 13.3 × 10⁻¹⁶ Ω m² in the ab plane and 28.6 along c, with a harmonic mean of 16.1."]}, "run_times": {"this_property": ["r²SCAN single point with band energies (10 atoms, 196 k-points, bands at 40 k-points): 27 s on 4 vCPUs (AMD EPYC).", "r²SCAN single point with band energies, 4 runs (10 atoms, 196 k-points): from 16 s (bands at 105 k-points) to 47 s (bands at 320 k-points) on 16 vCPUs (AMD EPYC), summing to 2.2 min.", "BoltzTraP2, band interpolation and Boltzmann transport, 3 runs (10 atoms): from 5 s (5 bands, 40 irreducible k-points) to 8 s (6 bands, 105 irreducible k-points) on 4 vCPUs (AMD EPYC), summing to 20 s.", "Together these used 39 vCPU-minutes."]}}